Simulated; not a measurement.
{"subject": "A step of wet etching: the Si–O bond of Si(CH=CH₂)(OH)₂–OSiH₃, attacked in water by water, helped by H₃PO₄, with 3 further water molecules", "context": "The cluster is a free molecule that stands for one site of a low-k film or a silane's monolayer, with no lattice to hold it. The etchant is met in hot phosphoric acid. Clusters and etchants are crossed systematically, so this needn't be a workable etch, and one step's rate isn't a film's etch rate.", "cluster_smiles": "C=C[Si:1](O)(O)[O:2][SiH3]", "etchant_smiles": "[OH2:3].OP(O)(O)=O", "numbered_atoms": "1 is the centre, 2 leaves it, and 3 or an atom like it attacks. Protons on N, O, S and halogens are free to move, so the names are of the starting forms.", "total_charge": 0, "method": {"search": "A learned potential (OrbMol-v2), with a correction for the solvent that we fitted to DFT, searched at random for the complexes, intermediates and saddles, with protons passing directly or by way of the other molecules. It kept only paths on which the named etchant breaks the named bond, though a water may bind the centre too, and which leave the cluster's other bonds whole. So an attack by another of the molecules, on another bond or on a capping group may be faster. Most of that search ran on a quicker network that we taught to copy the potential, which then refined the lowest. All structures are closed shells, so no path by way of radicals, or of the solid's own electrons and holes, was searched.", "structures_and_vibrations": "B3LYP-D4 in PySCF, in a C-PCM continuum of water with SMD's radii (but at least 2 Å for metals), then converged the lowest candidates, followed each saddle downhill to both its ends by relaxations in short steps, and gave the vibrations, by differences of its forces. Its basis is def2-SVP on H to F, and def2-TZVP on heavier atoms without the main groups' f functions, with diffuse functions on N, chalcogens and halogens. Every structure, vibration and energy here is from DFT or beyond. ", "energies": "Final energies are single points by PySCF, in the def2-TZVPD basis with density fitting, in SMD's continuum of water at 25 °C, with SMD18's radii for Br and I and at least 2 Å for each metal. Elements past Kr have def2's scalar-relativistic core potentials, and there is no other relativity, no spin–orbit coupling and no counterpoise correction. The second continuum is C-PCM, with 1.2 times the van der Waals radii (1.32 Å for H, and at least 2.4 Å for metals) and no surface tensions. The values in a vacuum are on the same structures. There most ions with two or more negative charges don't bind their last electrons, which only the basis holds in. CCSD(T) is a composite estimate of its basis limit in a vacuum, with ωB97M-V's solvation energy added: Hartree–Fock in quadruple zeta, MP2's correlation extrapolated from triple and quadruple zeta (both by PySCF), and Psi4's DLPNO-CCSD(T) less its local MP2 in triple zeta, with its normal cut-offs, but for a tight one on pairs and looser ones on triples. The bases are jun-cc-pV(n+d)Z for H, B to F and Al to Cl, cc-pwCVnZ for the d block, and aug-cc-pwCVnZ less its highest diffuse shell for the heavier p block, with core potentials from Cu on. The d block's outer cores and the heavier p block's d shells are correlated, and other cores are frozen. On 14 small reactions of ours, the local approximation was 0.014 eV (0.6% of their mean size) from canonical CCSD(T) on average, and at most 0.04 eV (3%), and bound every complex a little too weakly.", "charges_and_bond_orders": "Charges, Wiberg's bond orders (both in intrinsic atomic orbitals) and frontier levels are ωB97M-V's in SMD. Atoms are numbered by their lines in that point's own structure, and angles are in degrees.", "free_energies": "A free energy adds to each method's energy the zero-point and thermal terms of a rigid rotor and harmonic oscillator, with Grimme's free-rotor entropy for soft modes, at 1 mol/L. Each state is the lowest arrangement that was found for it, with no symmetry number or entropy of conformers, so values are for one bond. Changes of conformer and of hydrogen bonds, the moves of protons away from an intermediate's centre or within the reactants' and products' complexes, and a metal's uptake of water are all taken to be fast.", "barriers_and_rates": "The barrier is the largest rise in free energy along the path, from the separate reactants, their complex, or any intermediate that is reached before that rise's top. B3LYP-D4, with estimated thermal terms, judges which minima off the path are so reached. But where such a minimum seemed deep enough to raise the barrier, and its way in lay within about 30 kJ/mol of that top, ωB97M-V at 25 °C settles it for all methods. Every method's barrier is along the path that is lowest by ωB97M-V, which needn't be its own lowest. Rates are Eyring's, with no tunnelling or recrossing. The continuum is that of pure water at 25 °C at every temperature, which is a rough stand-in for a hot or concentrated bath, and its own entropy is counted in the energy. Bringing molecules together costs a gas's entropy here, so a barrier from the separate reactants probably grows too fast with temperature, by roughly 15 kJ/mol in 100 K, and these rates give no reliable activation energy."}, "known_errors": "These calculations missed their check against measurements, in every method. On 31 measured rates of molecules in water, ωB97M-V's barriers are 13 kJ/mol (17%) off on average, which is over a hundredfold in rate. It orders 49 of 53 clearly different pairs of molecules' rates rightly, but its differences are about as far off as the measured ones are large. Against 19 etch rates of Si, Ge and their compounds, each taken as one site's barrier, it's 27 kJ/mol (30%) off, and orders only 16 of 21 clear pairs rightly, so it doesn't predict selectivities. Its 22 activation energies are 30 kJ/mol (51%) too low on average. No molecule tested an oxidation, fluoride's attack on Si, or any bond of Si or Ge but Si–O, and nothing tested HfO₂, ZrO₂, a low-k film or any III–V compound but AlN. For Si–O bonds, ωB97M-V's barriers are 13 kJ/mol (19%) too high on average for four methylsiloxanes with H₃O⁺ and OH⁻, but 30 (30%) too low against six etch rates of silica. Water's own path also runs in such a bath, so a barrier above water's doesn't mean that this etchant slows the step. In our own tests, three new searches in place of the one, with an earlier and less thorough way of following them up, moved 102 barriers by 4 kJ/mol (6%) on average, 13 of them by over 10, and by at most 26. Converging and vibrating the structures again in a triple-zeta basis on every atom moved 21 smaller cases' barriers by 1.2 kJ/mol (1.4%) on average, and by at most 4. The forces leave out the grid's response. Adding it, on a finer grid, moved 34 structures' free energies by 0.3 kJ/mol on average (0.4% of a typical barrier), and by at most 3.", "separate_reactants": {"about": "The zero of every level is the cluster alone at 1 mol/L, and the etchant together with its waters at 1 mol/L, each in the continuum.", "cluster": {"centre": "Si3", "centre's_charge": 1.85, "centre's_neighbours": [{"atoms": "Si3–O6", "group": "O(Si), which leaves", "length_ang": 1.632, "bond_order": 0.72, "charge": -1.02, "hydrogen_bonds_accepted": 0}, {"atoms": "Si3–C2", "group": "CH(C)", "length_ang": 1.841, "bond_order": 0.78, "charge": -0.62, "angle_from_the_leaving_atom": 110}, {"atoms": "Si3–O4", "group": "OH", "length_ang": 1.647, "bond_order": 0.74, "charge": -0.91, "hydrogen_bonds_accepted": 0, "angle_from_the_leaving_atom": 108}, {"atoms": "Si3–O5", "group": "OH", "length_ang": 1.642, "bond_order": 0.76, "charge": -0.91, "hydrogen_bonds_accepted": 0, "angle_from_the_leaving_atom": 112}], "highest_filled_eV": -10.318, "lowest_empty_eV": 0.797}, "etchant_with_its_waters": {"molecules": "H₃PO₄ + 4 H₂O", "highest_filled_eV": -11.133}}, "mechanism": "associative: the centre takes a new group, and the bond breaks afterwards", "lowest_path_found": [{"point": "the reactants' complex", "molecules": "Si₂C₂H₈O₃ + H₃PO₄ + 4 H₂O", "free_energy_at_25_C_kJ_per_mol": {"ωB97M-V": 12.8, "PBE0-D3(BJ)": 5.3, "r²SCAN-D4": 6.5, "LC-ωPBE-D3(BJ)": 11.1, "ωB97M-V in C-PCM": 11.1}, "energy_without_thermal_terms_by_ωB97M-V_kJ_per_mol": -50.0, "centre": "Si3", "centre's_charge": 1.82, "centre's_neighbours": [{"atoms": "Si3–O6", "group": "O(Si), which leaves", "length_ang": 1.631, "bond_order": 0.72, "charge": -1.01, "hydrogen_bonds_accepted": 0}, {"atoms": "Si3–C2", "group": "CH(C)", "length_ang": 1.842, "bond_order": 0.78, "charge": -0.61, "angle_from_the_leaving_atom": 110}, {"atoms": "Si3–O4", "group": "OH", "length_ang": 1.653, "bond_order": 0.71, "charge": -0.89, "hydrogen_bonds_accepted": 1, "angle_from_the_leaving_atom": 104}, {"atoms": "Si3–O5", "group": "OH", "length_ang": 1.636, "bond_order": 0.79, "charge": -0.93, "hydrogen_bonds_accepted": 0, "angle_from_the_leaving_atom": 112}], "imaginary_modes_counted_as_real_per_cm": ["29i"]}, {"point": "saddle 1", "what": "Between the two ends of its descents, Si3–O15 forms.", "unstable_mode_per_cm": "91i", "that_mode_mostly_changes": ["Si3–O15"], "free_energy_at_25_C_kJ_per_mol": {"ωB97M-V": 68.5, "PBE0-D3(BJ)": 69.1, "r²SCAN-D4": 65.0, "LC-ωPBE-D3(BJ)": 71.8, "ωB97M-V in C-PCM": 75.9}, "energy_without_thermal_terms_by_ωB97M-V_kJ_per_mol": -3.9, "centre": "Si3", "centre's_charge": 1.78, "centre's_neighbours": [{"atoms": "Si3–O6", "group": "O(Si), which leaves", "length_ang": 1.678, "bond_order": 0.66, "charge": -1.02, "hydrogen_bonds_accepted": 0}, {"atoms": "Si3–C2", "group": "CH(C)", "length_ang": 1.85, "bond_order": 0.78, "charge": -0.6, "angle_from_the_leaving_atom": 98}, {"atoms": "Si3–O4", "group": "OH", "length_ang": 1.668, "bond_order": 0.72, "charge": -0.86, "hydrogen_bonds_accepted": 1, "angle_from_the_leaving_atom": 100}, {"atoms": "Si3–O5", "group": "OH", "length_ang": 1.689, "bond_order": 0.67, "charge": -0.83, "hydrogen_bonds_accepted": 2, "angle_from_the_leaving_atom": 99}, {"atoms": "Si3–O15", "group": "OH₂", "length_ang": 2.26, "bond_order": 0.22, "charge": -0.73, "hydrogen_bonds_accepted": 0, "angle_from_the_leaving_atom": 178}]}, {"point": "intermediate 1", "what": "an adduct", "molecules": "Si₂C₂H₁₀O₄ + H₃PO₄ + 3 H₂O", "free_energy_at_25_C_kJ_per_mol": {"ωB97M-V": 65.3, "PBE0-D3(BJ)": 64.3, "r²SCAN-D4": 61.5, "LC-ωPBE-D3(BJ)": 63.4, "ωB97M-V in C-PCM": 69.0}, "energy_without_thermal_terms_by_ωB97M-V_kJ_per_mol": -4.9, "centre": "Si3", "centre's_charge": 1.76, "centre's_neighbours": [{"atoms": "Si3–O6", "group": "O(Si), which leaves", "length_ang": 1.742, "bond_order": 0.56, "charge": -1.0, "hydrogen_bonds_accepted": 1}, {"atoms": "Si3–C2", "group": "CH(C)", "length_ang": 1.853, "bond_order": 0.78, "charge": -0.6, "angle_from_the_leaving_atom": 98}, {"atoms": "Si3–O4", "group": "OH₂", "length_ang": 2.063, "bond_order": 0.32, "charge": -0.71, "hydrogen_bonds_accepted": 0, "angle_from_the_leaving_atom": 174}, {"atoms": "Si3–O5", "group": "OH", "length_ang": 1.67, "bond_order": 0.72, "charge": -0.87, "hydrogen_bonds_accepted": 1, "angle_from_the_leaving_atom": 95}, {"atoms": "Si3–O16", "group": "OH", "length_ang": 1.677, "bond_order": 0.69, "charge": -0.84, "hydrogen_bonds_accepted": 1, "angle_from_the_leaving_atom": 92}]}, {"point": "saddle 2", "what": "Between the two ends of its descents, H30 moves from O4 to O8.", "unstable_mode_per_cm": "498i", "that_mode_mostly_changes": ["O4–H30", "O8–H30"], "free_energy_at_25_C_kJ_per_mol": {"ωB97M-V": 83.5, "PBE0-D3(BJ)": 76.2, "r²SCAN-D4": 67.1, "LC-ωPBE-D3(BJ)": 78.9, "ωB97M-V in C-PCM": 85.8}, "energy_without_thermal_terms_by_ωB97M-V_kJ_per_mol": 9.5, "note": "By ωB97M-V, with the thermal terms, it lies under a neighbouring minimum, and so is no barrier from that side.", "centre": "Si3", "centre's_charge": 1.75, "centre's_neighbours": [{"atoms": "Si3–O6", "group": "O(Si), which leaves", "length_ang": 1.805, "bond_order": 0.5, "charge": -0.99, "hydrogen_bonds_accepted": 1}, {"atoms": "Si3–C2", "group": "CH(C)", "length_ang": 1.865, "bond_order": 0.76, "charge": -0.6, "angle_from_the_leaving_atom": 95}, {"atoms": "Si3–O4", "group": "OH", "length_ang": 1.84, "bond_order": 0.48, "charge": -0.8, "hydrogen_bonds_accepted": 1, "angle_from_the_leaving_atom": 170}, {"atoms": "Si3–O5", "group": "OH", "length_ang": 1.691, "bond_order": 0.69, "charge": -0.87, "hydrogen_bonds_accepted": 1, "angle_from_the_leaving_atom": 89}, {"atoms": "Si3–O16", "group": "OH", "length_ang": 1.705, "bond_order": 0.65, "charge": -0.83, "hydrogen_bonds_accepted": 1, "angle_from_the_leaving_atom": 87}], "other_changing_bonds": [{"atoms": "O4–H30", "length_ang": 1.265, "bond_order": 0.38}, {"atoms": "O8–H30", "length_ang": 1.164, "bond_order": 0.47}]}, {"point": "intermediate 2", "what": "an adduct", "molecules": "Si₂C₂H₉O₄⁻ + H₃PO₄ + H₃O⁺ + 2 H₂O", "free_energy_at_25_C_kJ_per_mol": {"ωB97M-V": 87.9, "PBE0-D3(BJ)": 78.8, "r²SCAN-D4": 72.7, "LC-ωPBE-D3(BJ)": 82.1, "ωB97M-V in C-PCM": 91.9}, "energy_without_thermal_terms_by_ωB97M-V_kJ_per_mol": 13.0, "centre": "Si3", "centre's_charge": 1.75, "centre's_neighbours": [{"atoms": "Si3–O6", "group": "O(Si), which leaves", "length_ang": 1.844, "bond_order": 0.47, "charge": -0.99, "hydrogen_bonds_accepted": 1}, {"atoms": "Si3–C2", "group": "CH(C)", "length_ang": 1.871, "bond_order": 0.76, "charge": -0.59, "angle_from_the_leaving_atom": 91}, {"atoms": "Si3–O4", "group": "OH", "length_ang": 1.767, "bond_order": 0.56, "charge": -0.89, "hydrogen_bonds_accepted": 1, "angle_from_the_leaving_atom": 171}, {"atoms": "Si3–O5", "group": "OH", "length_ang": 1.71, "bond_order": 0.65, "charge": -0.85, "hydrogen_bonds_accepted": 1, "angle_from_the_leaving_atom": 88}, {"atoms": "Si3–O16", "group": "OH", "length_ang": 1.711, "bond_order": 0.65, "charge": -0.84, "hydrogen_bonds_accepted": 1, "angle_from_the_leaving_atom": 86}]}, {"point": "saddle 3", "what": "Between the two ends of its descents, Si3–O6 breaks and H28 moves from O11 to O6.", "unstable_mode_per_cm": "680i", "that_mode_mostly_changes": ["O6–H28", "O11–H28"], "free_energy_at_25_C_kJ_per_mol": {"ωB97M-V": 90.4, "PBE0-D3(BJ)": 81.3, "r²SCAN-D4": 71.5, "LC-ωPBE-D3(BJ)": 84.6, "ωB97M-V in C-PCM": 95.8}, "energy_without_thermal_terms_by_ωB97M-V_kJ_per_mol": 16.5, "centre": "Si3", "centre's_charge": 1.76, "centre's_neighbours": [{"atoms": "Si3–O6", "group": "O(Si), which leaves", "length_ang": 1.921, "bond_order": 0.4, "charge": -0.92, "hydrogen_bonds_accepted": 1}, {"atoms": "Si3–C2", "group": "CH(C)", "length_ang": 1.86, "bond_order": 0.76, "charge": -0.59, "angle_from_the_leaving_atom": 93}, {"atoms": "Si3–O4", "group": "OH", "length_ang": 1.773, "bond_order": 0.55, "charge": -0.87, "hydrogen_bonds_accepted": 1, "angle_from_the_leaving_atom": 170}, {"atoms": "Si3–O5", "group": "OH", "length_ang": 1.686, "bond_order": 0.69, "charge": -0.87, "hydrogen_bonds_accepted": 1, "angle_from_the_leaving_atom": 86}, {"atoms": "Si3–O16", "group": "OH", "length_ang": 1.694, "bond_order": 0.67, "charge": -0.84, "hydrogen_bonds_accepted": 1, "angle_from_the_leaving_atom": 84}], "other_changing_bonds": [{"atoms": "O6–H28", "length_ang": 1.222, "bond_order": 0.4}, {"atoms": "O11–H28", "length_ang": 1.194, "bond_order": 0.43}]}, {"point": "the products' complex", "molecules": "SiC₂H₆O₃ + H₃PO₄ + SiH₄O + 3 H₂O", "free_energy_at_25_C_kJ_per_mol": {"ωB97M-V": 35.5, "PBE0-D3(BJ)": 25.4, "r²SCAN-D4": 24.8, "LC-ωPBE-D3(BJ)": 34.2, "ωB97M-V in C-PCM": 30.8}, "energy_without_thermal_terms_by_ωB97M-V_kJ_per_mol": -31.3, "centre": "Si3", "centre's_charge": 1.82, "centre's_neighbours": [{"atoms": "Si3–O6", "group": "OH(Si), which leaves", "length_ang": 3.648, "bond_order": 0, "charge": -0.9, "hydrogen_bonds_accepted": 1}, {"atoms": "Si3–C2", "group": "CH(C)", "length_ang": 1.841, "bond_order": 0.79, "charge": -0.62}, {"atoms": "Si3–O4", "group": "OH", "length_ang": 1.657, "bond_order": 0.72, "charge": -0.88, "hydrogen_bonds_accepted": 1}, {"atoms": "Si3–O5", "group": "OH", "length_ang": 1.627, "bond_order": 0.81, "charge": -0.93, "hydrogen_bonds_accepted": 0}, {"atoms": "Si3–O16", "group": "OH", "length_ang": 1.653, "bond_order": 0.71, "charge": -0.88, "hydrogen_bonds_accepted": 1}]}], "barrier": {"at_25_C_kJ_per_mol": {"ωB97M-V": 90.4, "PBE0-D3(BJ)": 81.3, "r²SCAN-D4": 72.7, "LC-ωPBE-D3(BJ)": 84.6, "ωB97M-V in C-PCM": 95.8}, "range_over_the_methods_kJ_per_mol": 23.1, "that_range_as_percent_of_ωB97M-V's_barrier": 26, "by_ωB97M-V_it_runs": "from the separate reactants to saddle 3", "its_parts_by_ωB97M-V_kJ_per_mol": {"energy_in_a_vacuum": -53.3, "the_continuum": 69.8, "zero_point_energy": 7.5, "thermal_enthalpy": -8.4, "minus_T_times_entropy": 74.8}, "the_same_rise_by_the_structures'_B3LYP-D4_kJ_per_mol": 91.0}, "rates": [{"celsius": 25, "barrier_by_ωB97M-V_kJ_per_mol": 90.4, "log10_of_the_rate_per_second_with_1_mol_per_L_of_etchant": {"ωB97M-V": -3.0, "PBE0-D3(BJ)": -1.5, "r²SCAN-D4": 0.0, "LC-ωPBE-D3(BJ)": -2.0, "ωB97M-V in C-PCM": -4.0}, "log10_of_the_dilute_rate_constant_from_the_separate_reactants_by_ωB97M-V_L_per_mol_s": -3.0}, {"celsius": 80, "barrier_by_ωB97M-V_kJ_per_mol": 103.8, "log10_of_the_rate_per_second_with_1_mol_per_L_of_etchant": {"ωB97M-V": -2.5, "PBE0-D3(BJ)": -1.1, "r²SCAN-D4": 0.3, "LC-ωPBE-D3(BJ)": -1.6, "ωB97M-V in C-PCM": -3.3}}, {"celsius": 160, "barrier_by_ωB97M-V_kJ_per_mol": 123.4, "log10_of_the_rate_per_second_with_1_mol_per_L_of_etchant": {"ωB97M-V": -1.9, "PBE0-D3(BJ)": -0.8, "r²SCAN-D4": 0.4, "LC-ωPBE-D3(BJ)": -1.2, "ωB97M-V in C-PCM": -2.6}}], "another_path": {"mechanism": "direct: no adduct of the new group was found to lie on the path", "points": ["the reactants' complex", {"point": "saddle 4", "what": "Between the two ends of its descents, Si3–O8 forms, Si3–O6 breaks, H26 moves from O8 to O14, H30 moves from O14 to O13, H32 moves from O15 to O6 and H33 moves from O12 to O15.", "unstable_mode_per_cm": "593i", "that_mode_mostly_changes": ["O8–H26", "O14–H26"], "free_energy_at_25_C_kJ_per_mol": {"ωB97M-V": 94.5, "PBE0-D3(BJ)": 91.7, "r²SCAN-D4": 81.9, "LC-ωPBE-D3(BJ)": 91.2, "ωB97M-V in C-PCM": 103.8}, "energy_without_thermal_terms_by_ωB97M-V_kJ_per_mol": 28.2, "centre": "Si3", "centre's_charge": 1.76, "centre's_neighbours": [{"atoms": "Si3–O6", "group": "OH(Si), which leaves", "length_ang": 2.04, "bond_order": 0.31, "charge": -0.85, "hydrogen_bonds_accepted": 0}, {"atoms": "Si3–C2", "group": "CH(C)", "length_ang": 1.852, "bond_order": 0.77, "charge": -0.6, "angle_from_the_leaving_atom": 88}, {"atoms": "Si3–O4", "group": "OH", "length_ang": 1.66, "bond_order": 0.74, "charge": -0.9, "hydrogen_bonds_accepted": 0, "angle_from_the_leaving_atom": 82}, {"atoms": "Si3–O5", "group": "OH", "length_ang": 1.657, "bond_order": 0.73, "charge": -0.88, "hydrogen_bonds_accepted": 1, "angle_from_the_leaving_atom": 88}, {"atoms": "Si3–O8", "group": "OH", "length_ang": 1.802, "bond_order": 0.51, "charge": -0.78, "hydrogen_bonds_accepted": 1, "angle_from_the_leaving_atom": 175}], "other_changing_bonds": [{"atoms": "O6–H32", "length_ang": 1.035, "bond_order": 0.63}, {"atoms": "O8–H26", "length_ang": 1.226, "bond_order": 0.4}, {"atoms": "O13–H30", "length_ang": 1.532, "bond_order": 0.18}, {"atoms": "O14–H26", "length_ang": 1.194, "bond_order": 0.43}, {"atoms": "O14–H30", "length_ang": 1.029, "bond_order": 0.65}, {"atoms": "O15–H32", "length_ang": 1.517, "bond_order": 0.19}]}, "the products' complex"], "barrier_at_25_C_kJ_per_mol": {"ωB97M-V": 94.5, "PBE0-D3(BJ)": 91.7, "r²SCAN-D4": 81.9, "LC-ωPBE-D3(BJ)": 91.2, "ωB97M-V in C-PCM": 103.8}}, "net_reaction": {"about": "That bond's reaction with the neutral reagent, between separate molecules in the continuum with no explicit water, each at 1 mol/L but for water, which is pure. Against eight measured equilibria, ωB97M-V's net reactions are 28 kJ/mol (109%) too favourable for the four in which HF replaces a borate's OH, and 6 (47%) off on average for the rest.", "smiles": "C=C[Si](O)(O)O[SiH3] + O >> C=C[Si](O)(O)O + O[SiH3]", "free_energy_at_25_C_kJ_per_mol": {"ωB97M-V": 5.2, "PBE0-D3(BJ)": 5.9, "r²SCAN-D4": 4.4, "LC-ωPBE-D3(BJ)": 7.7, "CCSD(T)": 7.3, "ωB97M-V in C-PCM": 6.1}, "energy_without_thermal_terms_by_ωB97M-V_kJ_per_mol": 19.0}, "other_saddles_or_held_points": {"about": "These are the structures' own B3LYP-D4 energies, with no thermal terms, above the reactants' complex. None is on the paths above.", "list": [{"between": ["the products' complex", "a side reaction's product"], "is_a_saddle": true, "energy_kJ_per_mol": 91.3, "changing_bonds_ang": ["Si–O 2.03", "O–H 1.24", "O–H 1.04", "O–H 1.03", "O–H 1.19", "O–H 1.49", "O–H 1.55"]}, {"between": ["the reactants' complex", "an adduct"], "is_a_saddle": true, "energy_kJ_per_mol": 91.5, "changing_bonds_ang": ["Si–O 1.96", "O–H 1.12", "O–H 1.31"]}]}, "starts_in_the_search": 8636, "series": ["Si(OH)₂R–OSiH₃, in which what changes is the group R on the centre", "Si(CH=CH₂)(OH)₂–OSiH₃ with each etchant"], "structures_ang": {"the separate cluster": ["C -1.118 0.999 1.695", "C -0.711 -0.279 1.630", "Si 0.383 -0.947 0.309", "O 1.824 -1.505 0.879", "O -0.372 -2.251 -0.342", "O 0.685 0.202 -0.809", "Si 0.195 1.122 -2.082", "H -1.760 1.365 2.504", "H -0.826 1.739 0.941", "H -1.037 -0.968 2.422", "H 2.472 -0.868 1.216", "H 0.104 -2.807 -0.979", "H 0.325 2.551 -1.716", "H 1.055 0.826 -3.252", "H -1.219 0.820 -2.415"], "the reactants' complex": ["C -0.384 -3.625 -2.817", "C 0.535 -2.678 -2.567", "Si 0.468 -1.533 -1.125", "O 0.305 0.046 -1.585", "O 1.839 -1.729 -0.255", "O -0.873 -1.832 -0.245", "Si -1.580 -2.288 1.165", "O 2.474 1.416 -2.166", "O -2.118 2.703 1.739", "P -0.836 2.145 1.045", "O -1.350 1.593 -0.336", "O -0.386 0.907 1.907", "O 0.212 3.195 0.929", "O 2.727 2.455 0.339", "O 2.118 0.187 1.640", "O -4.224 1.199 1.813", "H -1.245 -3.778 -2.157", "H -0.316 -4.286 -3.688", "H 1.377 -2.573 -3.266", "H 1.122 0.565 -1.858", "H 2.019 -1.075 0.467", "H -2.717 -1.384 1.450", "H -2.092 -3.672 1.019", "H -0.605 -2.240 2.279", "H 2.333 2.119 -2.818", "H 2.644 1.881 -1.309", "H -2.938 2.100 1.751", "H -0.702 0.994 -0.838", "H -3.954 0.266 1.768", "H 1.835 2.837 0.555", "H 3.385 3.113 0.611", "H 2.598 0.017 2.465", "H 2.522 1.000 1.236", "H 0.582 0.624 1.826", "H -4.779 1.333 1.028"], "saddle 1": ["C 1.160 -1.805 2.784", "C 1.679 -1.323 1.645", "Si 0.814 -1.164 0.018", "O -0.592 -2.010 -0.282", "O 0.911 0.321 -0.782", "O 1.899 -2.031 -0.925", "Si 2.363 -2.598 -2.386", "O 0.329 1.892 2.998", "O -2.636 1.347 -0.351", "P -2.112 2.281 -1.514", "O -1.018 1.439 -2.288", "O -1.406 3.461 -0.767", "O -3.150 2.758 -2.451", "O -3.108 -1.103 -0.882", "O -0.697 0.001 1.230", "O 0.770 2.837 0.424", "H 0.104 -2.082 2.869", "H 1.772 -1.948 3.682", "H 2.751 -1.082 1.627", "H -0.463 -2.816 -0.805", "H 1.651 0.366 -1.408", "H 3.621 -3.366 -2.223", "H 1.318 -3.488 -2.955", "H 2.596 -1.473 -3.328", "H -0.311 2.304 3.601", "H 1.091 1.659 3.551", "H -2.910 0.396 -0.633", "H -0.331 0.997 -1.714", "H -0.546 3.229 -0.246", "H -3.265 -1.291 -1.820", "H -2.208 -1.466 -0.687", "H -0.300 0.615 1.887", "H -1.330 0.546 0.720", "H 0.916 1.947 0.032", "H 0.636 2.650 1.380"], "intermediate 1": ["C 0.093 2.602 -3.022", "C 0.358 1.305 -2.806", "Si -0.263 0.304 -1.375", "O -2.179 0.686 -2.038", "O -0.671 -1.298 -1.619", "O 1.281 -0.054 -0.653", "Si 2.686 0.814 -0.542", "O -4.102 -0.419 -0.637", "O 1.016 -1.443 3.810", "P 0.152 -1.208 2.528", "O 0.977 -1.781 1.309", "O 0.112 0.356 2.348", "O -1.176 -1.857 2.667", "O -2.492 -2.378 0.274", "O 3.436 -0.503 3.671", "O -0.807 1.061 0.019", "H -0.594 3.167 -2.382", "H 0.552 3.158 -3.847", "H 1.068 0.803 -3.479", "H -2.321 0.497 -2.979", "H 0.075 -1.907 -1.511", "H 3.440 0.761 -1.817", "H 2.412 2.229 -0.193", "H 3.494 0.189 0.534", "H -3.603 -1.145 -0.175", "H -4.406 0.177 0.065", "H 1.960 -1.068 3.771", "H 1.141 -1.150 0.542", "H -2.057 -2.210 1.142", "H -2.945 0.262 -1.531", "H -1.826 -2.096 -0.388", "H 3.506 0.372 4.086", "H 3.649 -0.350 2.735", "H -1.694 1.448 0.023", "H -0.273 0.680 1.471"], "saddle 2": ["C -0.170 2.659 -3.012", "C 0.461 1.522 -2.683", "Si 0.029 0.406 -1.252", "O -1.791 0.547 -1.489", "O -0.103 -1.247 -1.578", "O 1.741 0.153 -0.740", "Si 3.059 1.141 -0.749", "O -3.182 -0.706 0.057", "O 1.856 -1.669 3.623", "P 0.984 -1.227 2.385", "O 1.775 -1.666 1.104", "O 0.971 0.339 2.409", "O -0.361 -1.851 2.504", "O -1.595 -2.794 0.162", "O -2.530 -0.089 2.546", "O -0.246 1.066 0.295", "H -1.051 3.011 -2.464", "H 0.169 3.295 -3.838", "H 1.342 1.245 -3.280", "H -2.089 0.368 -2.394", "H 0.756 -1.695 -1.608", "H 3.721 1.137 -2.077", "H 2.692 2.538 -0.406", "H 4.013 0.626 0.264", "H -2.715 -1.602 0.087", "H -3.014 -0.342 0.979", "H 2.785 -1.374 3.616", "H 1.812 -0.976 0.351", "H -1.159 -2.571 1.014", "H -2.543 -0.090 -0.696", "H -1.024 -2.353 -0.509", "H -1.746 -0.684 2.601", "H -2.181 0.801 2.706", "H -1.153 1.350 0.483", "H 0.491 0.731 1.590"], "intermediate 2": ["C 0.004 2.421 -3.415", "C 0.420 1.271 -2.861", "Si -0.385 0.413 -1.406", "O -2.059 0.744 -1.866", "O -0.656 -1.270 -1.538", "O 1.259 0.020 -0.669", "Si 2.626 0.925 -0.528", "O -3.989 -0.268 -0.331", "O 0.877 -1.619 3.703", "P 0.118 -1.275 2.382", "O 1.039 -1.713 1.190", "O 0.026 0.291 2.343", "O -1.207 -1.967 2.368", "O -2.419 -2.211 0.123", "O 3.304 -0.684 3.714", "O -0.718 1.198 0.077", "H -0.897 2.938 -3.066", "H 0.549 2.904 -4.235", "H 1.340 0.825 -3.265", "H -2.262 0.532 -2.788", "H 0.148 -1.803 -1.441", "H 3.518 0.743 -1.701", "H 2.317 2.370 -0.389", "H 3.350 0.472 0.689", "H -3.136 -1.466 0.047", "H -4.142 0.325 0.421", "H 1.823 -1.249 3.748", "H 1.156 -1.029 0.430", "H -1.966 -2.125 1.041", "H -3.320 0.198 -0.915", "H -1.716 -1.927 -0.559", "H 3.411 0.080 4.303", "H 3.475 -0.335 2.822", "H -1.609 1.578 0.120", "H -0.279 0.692 1.449"], "saddle 3": ["C 0.903 1.624 -3.596", "C 0.265 1.931 -2.456", "Si -0.203 0.697 -1.145", "O -1.953 0.969 -1.226", "O -0.394 -0.909 -1.621", "O 1.624 0.238 -0.766", "Si 2.987 1.188 -0.851", "O -3.295 -0.445 0.428", "O 1.989 -1.985 3.277", "P 1.037 -1.354 2.174", "O 1.645 -1.610 0.788", "O 1.099 0.202 2.455", "O -0.334 -1.916 2.387", "O -1.829 -2.504 0.123", "O -2.313 -0.031 2.770", "O -0.238 1.204 0.470", "H 1.253 0.607 -3.807", "H 1.102 2.370 -4.374", "H -0.070 2.967 -2.315", "H -2.336 0.840 -2.107", "H 0.438 -1.381 -1.777", "H 3.627 1.088 -2.182", "H 2.655 2.603 -0.566", "H 3.922 0.676 0.180", "H -2.821 -1.357 0.291", "H -2.993 -0.183 1.371", "H 2.931 -1.759 3.186", "H 1.671 -0.704 0.010", "H -1.285 -2.405 0.941", "H -2.811 0.182 -0.242", "H -1.285 -2.063 -0.571", "H -1.602 -0.719 2.737", "H -2.890 -0.284 3.507", "H -1.105 1.513 0.775", "H 0.609 0.711 1.731"], "the products' complex": ["C -2.892 -2.607 0.962", "C -2.897 -1.780 -0.098", "Si -1.765 -0.338 -0.272", "O -2.537 1.126 -0.172", "O -1.081 -0.405 -1.746", "O 1.094 -2.300 0.862", "Si 0.809 -3.794 0.198", "O 3.029 -0.729 0.039", "O 2.038 1.808 -0.081", "P 1.407 2.582 1.030", "O 2.434 3.326 1.976", "O 0.546 3.788 0.561", "O 0.573 1.673 1.996", "O -1.135 3.277 -1.258", "O 0.665 1.534 -2.407", "O -0.656 -0.332 0.953", "H -2.203 -2.465 1.802", "H -3.575 -3.461 1.036", "H -3.613 -1.977 -0.908", "H -2.993 1.360 0.651", "H -0.423 0.284 -2.031", "H 2.083 -4.544 0.069", "H 0.181 -3.672 -1.141", "H -0.112 -4.501 1.114", "H 1.859 -1.742 0.516", "H 3.327 -0.920 -0.863", "H 2.672 0.193 0.005", "H 3.071 2.747 2.431", "H -0.164 3.590 -0.180", "H -0.563 2.771 -1.880", "H -1.732 2.590 -0.881", "H 1.216 1.501 -3.202", "H 1.276 1.629 -1.635", "H -0.022 -1.105 0.989", "H 0.082 0.891 1.566"], "saddle 4": ["C 0.677 -1.933 -3.287", "C 1.261 -1.855 -2.082", "Si 0.901 -0.526 -0.843", "O 1.934 -0.347 0.444", "O -0.587 0.204 -0.835", "O 0.101 -1.971 0.353", "Si -0.816 -3.323 -0.042", "O 1.565 0.860 -1.784", "O -1.290 3.865 2.286", "P -0.679 2.523 1.657", "O -1.236 2.581 0.161", "O -1.228 1.314 2.371", "O 0.816 2.701 1.651", "O 1.939 2.955 -0.634", "O -0.100 -1.096 2.740", "O -2.621 -0.476 0.801", "H -0.051 -1.186 -3.627", "H 0.893 -2.748 -3.987", "H 1.972 -2.641 -1.794", "H 2.556 0.392 0.381", "H -1.320 -0.207 -0.307", "H 0.084 -4.396 -0.516", "H -1.508 -3.740 1.198", "H -1.789 -2.974 -1.098", "H 2.349 0.658 -2.320", "H 1.743 1.937 -1.227", "H -2.240 3.813 2.489", "H -0.981 1.761 -0.349", "H -2.272 0.204 1.426", "H 1.491 2.889 0.289", "H 1.504 3.684 -1.106", "H 0.046 -1.640 1.332", "H -0.440 -0.165 2.647", "H 0.774 -1.013 3.152", "H -3.446 -0.104 0.456"]}, "run_times": ["search by a learned potential (OrbMol-v2) plus a model of solvation (35 atoms): 950 s on 32 vCPUs (Intel Xeon).", "convergence of saddles, with the descents to their ends, by B3LYP-D4 in C-PCM water, in PySCF, 9 runs (35 atoms): 685 to 2,641 s each on 16 vCPUs (AMD EPYC, Intel Xeon).", "relaxation of the lowest candidates by B3LYP-D4 in C-PCM water, in PySCF, 7 runs (35 atoms): 64 to 1,048 s each on 16 vCPUs (AMD EPYC, Intel Xeon).", "vibrations by B3LYP-D4 in C-PCM water, in PySCF, 9 runs (35 atoms): 1,129 to 2,168 s each on 32 vCPUs (AMD EPYC, Intel Xeon).", "def2-TZVPD single points in PySCF, in four functionals in SMD water, and in ωB97M-V also in C-PCM and a vacuum, 11 runs (35 atoms): 878 to 1,674 s each on 8 vCPUs (AMD EPYC, Intel Xeon).", "search by a learned potential (OrbMol-v2) plus a model of solvation, 5 runs (12 to 35 atoms): 78 to 1,219 s each on 16 vCPUs (AMD EPYC, Intel Xeon).", "relaxation of the lowest candidates by B3LYP-D4 in C-PCM water, in PySCF, 4 runs (3 to 15 atoms): 17 to 187 s each on 4 vCPUs (AMD EPYC).", "vibrations by B3LYP-D4 in C-PCM water, in PySCF, 3 runs (15 to 20 atoms): 150 to 352 s each on 16 vCPUs (AMD EPYC, Intel Xeon).", "relaxation of the lowest candidates by B3LYP-D4 in C-PCM water, in PySCF, 2 runs (20 atoms): 146 to 182 s each on 8 vCPUs (AMD EPYC).", "def2-TZVPD single points in PySCF, in four functionals in SMD water, and in ωB97M-V also in C-PCM and a vacuum, 6 runs (3 to 20 atoms): 18 to 464 s each on 4 vCPUs (AMD EPYC, Intel Xeon).", "search by a learned potential (OrbMol-v2) plus a model of solvation, 2 runs (3 to 6 atoms): 10 to 18 s each on 4 vCPUs (AMD EPYC).", "vibrations by B3LYP-D4 in C-PCM water, in PySCF, 3 runs (3 to 12 atoms): 7 to 197 s each on 4 vCPUs (AMD EPYC)."]}